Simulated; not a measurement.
{"formula": "PdSn2", "space_group": "I4_1/acd", "property": "relaxed structure and ground state", "method": {"name": "r²SCAN+D4", "program": "dft", "in_general": "The crystal is relaxed with density functional theory in a plane-wave PAW code, using r²SCAN+D4, with spin. That is r²SCAN, a meta-GGA functional, with the D4 correction for dispersion forces. DFT starts from a learned potential's guess (PET-MAD or PET-OMat) where that lies near the starting structure, and from the starting structure too where the guess goes far. A few collinear magnetic orders are tried wherever a moment survives, and the relaxation keeps the starting symmetry unless such an order lowers it. All this is at 0 K, for perfectly ordered crystals, without zero-point energy, spin–orbit coupling or a Hubbard U. D4 adds an attraction between pairs of atoms, whose strength goes by their elements, their numbers of neighbours and their estimated charges, and a term for triples. For many elements the pairs' strength can change abruptly with the number of neighbours, which put steps of up to 40 meV per atom in the energies of their measured crystals as we scaled the cells. Such steps turned up with Be, Na, Mg, K, Ca, Cr, Mn, Fe, Co, Ni, Rb, Sr, Tc, Ru, Pd, In, Sn, Cs, Ba, Eu, Re, Os, Tl and Pb, though seldom with some of them. Smaller ones, of up to about 7 meV per atom, also turned up with some of the other elements, most often Mo and W.", "caveats": ["Grey tin, the reference for Sn, really lies about 0.02 eV per atom below white tin, the metal (Mehl et al., arXiv:2010.07168), and r²SCAN makes that 0.13. So a metal's formation energy can be about 0.1 eV too high for each Sn atom, as our fit to measured intermetallics also finds, with a wide scatter. That changes its energy above competing phases only as far as elemental Sn is one of those competing phases."]}, "notes": ["Grey tin, the reference for Sn, really lies about 0.02 eV per atom below white tin, the metal (Mehl et al., arXiv:2010.07168), and r²SCAN makes that 0.13. So a metal's formation energy can be about 0.1 eV too high for each Sn atom, as our fit to measured intermetallics also finds, with a wide scatter. That changes its energy above competing phases only as far as elemental Sn is one of those competing phases.", "The dispersion term of r²SCAN+D4 can change abruptly with an atom's number of neighbours. As we scaled measured crystals' cells, this put steps of up to 23 meV per atom in the energies of some with Pd, and of up to 7 meV per atom in the energies of some with Sn. We didn't check this crystal or its elements' references for such a step. One could make its cell and energy wrong."], "structure": {"origin_choice": 2, "cell": {"a": 6.508, "c": 24.471}, "sites": [["Pd", "16d", 0, 0.25, 0.3165], ["Sn", "16e", 0.2507, 0, 0.25], ["Sn", "16f", 0.1588, 0.4088, 0.125]], "relaxed_in": "r²SCAN+D4", "starting_structure": "a measured one from the Crystallography Open Database", "before_relaxation": {"space_group": "I4_1/acd", "origin_choice": 2, "cell": {"a": 6.491, "c": 24.353}, "sites": [["Pd", "16d", 0, 0.25, 0.3167], ["Sn", "16e", 0.2474, 0, 0.25], ["Sn", "16f", 0.1578, 0.4078, 0.125]]}}, "values": {"volume_Å3_per_atom": 21.59, "density_g_per_cm3": 8.81, "formation_energy_eV_per_atom": -0.356, "band_gap_eV": 0.0, "magnetic_order": "none"}, "measured": ["Measured at an unlisted temperature: a = 6.491 Å and c = 24.353 Å (Solid State Sciences 6, 147, 2004; COD 1536200). The relaxed volume is 1.0% larger. In the measured cell, the relaxed fractional coordinates put every atom within 0.03 Å of its measured place."], "notes_on_the_results": {"notes": ["Relaxed PdSn₂: space group I4_1/acd, 24 atoms in the primitive cell, 21.59 Å³ per atom, 8.81 g/cm³", "Neighbours: Pd has 8 Sn (4 at 2.82 and 4 at 2.84 Å) and 1 Pd at 2.86 Å. Sn1 has 4 Pd at 2.82 Å and 6 Sn (2 at 3.17 and 4 at 3.25 Å). Sn2 has 4 Pd at 2.84 Å and 3 Sn (1 at 2.92 and 2 at 3.17 Å).", "Formation energy: −0.356 eV per atom, from fcc Pd (space group Fm-3m, ferromagnetic in r²SCAN+D4, unlike the real metal; the moments lower it by about 10 meV per atom) and grey Sn (space group Fd-3m).", "Magnetism: no moments. No lower state came from starting with parallel spins.", "Band gap (r²SCAN+D4): none, so it is a metal. The density of states at the Fermi level, averaged over about 0.1 eV, is 0.34 per eV per atom."]}, "run_times": {"this_calculation": ["The learned potential PET-MAD, first guess at the structure, which DFT may not use (24 atoms): 11 s on 4 vCPUs (AMD EPYC).", "r²SCAN+D4 single point, 2 runs (24 atoms): 23 s (64 k-points, light settings) and 36 s (25 k-points, spin-polarised) on 4 vCPUs (AMD EPYC).", "r²SCAN+D4 single point, 3 runs (24 atoms): from 10 s (64 k-points, spin-polarised, light settings) to 14 s (243 k-points) on 16 vCPUs (AMD EPYC), summing to 34 s.", "r²SCAN+D4 relaxation (24 atoms, 72 k-points, 5 steps): 14 s on 16 vCPUs (AMD EPYC).", "r²SCAN+D4 single point with band energies (24 atoms, 100 k-points, bands at 58 k-points): 17 s on 16 vCPUs (AMD EPYC).", "Together these used 22 vCPU-minutes."]}}